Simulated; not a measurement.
{"formula": "Be2TeSe", "space_group": "I-42d", "property": "point defect", "of": {"defect": "N on Se's site"}, "method": {"name": "r²SCAN supercell at one k-point, searched from several starting structures in PBEsol, corrected for its size, and set against HSE06's band edges", "program": "VASP 6.6.1, with our DFT code for the band edges and the permittivity, and pydefect 0.10.1 for the correction", "known_error": "Twenty-four acceptors' levels were 0.26 eV from measured ones on average, and mostly too deep; formation energies were 0.5 eV off for Schottky and Frenkel pairs, nearly all in halides, and a like calculation of neutral oxygen vacancies was 0.8 eV off."}, "notes": ["Charges from +1 to −1 were calculated, in a supercell of 48 atoms whose images lie 10.1 Å apart. There, at one mean-value k-point, away from Γ, VASP relaxed eight defect structures with PBEsol, and then, with r²SCAN, the best at each charge that the defect held. A relaxation stops, often at its first step in the second functional, once it is predicted to gain under 4 meV more in the first or 8 meV in the second, and that gain is counted. One that runs out of steps may have up to 50 meV left. The size correction (after Kumagai and Oba) uses a static permittivity of 8.0.", "The remaining notes are on the crystal's structure and ground state.", "The gap in r²SCAN is typically 20 to 30% too narrow, by our tests.", "With spin–orbit coupling a gap in r²SCAN is usually too narrow, so it needn't be nearer the real one than the gap without."], "caution": "Some of these results are doubtful; see the notes after them.", "structure": {"cell": {"a": 5.412, "c": 10.811}, "sites": [["Be", "8d", 0.2779, 0.25, 0.125], ["Te", "4a", 0, 0, 0], ["Se", "4b", 0, 0, 0.5]], "relaxed_in": "r²SCAN", "starting_structure": "a calculated one from the Alexandria database"}, "values": {"host_band_gap_eV": 2.95, "stable_charges": [0, -1], "transition_levels": [{"charges": "0/-1", "above_valence_band_eV": 0.1, "below_conduction_band_eV": 2.86, "kind": "shallow acceptor"}], "formation_energy_with_fermi_level_at_valence_band_top_eV": {"0": 2.61, "-1": 2.71}, "formation_energy_with_fermi_level_in_mid_gap_eV": 1.23, "growth_for_these_energies": {"favours_the_defect": "most", "chemical_potentials_from_elements_at_0_K_eV": {"N": -1.65, "Se": -0.95}, "in_equilibrium_with": ["the phases into which the crystal would decompose, in its place", "elemental Te", "solid BeSe from the Materials Project", "solid BeTe from the Materials Project", "solid Be₃N₂ from the Materials Project"]}}, "ground_state": {"method": "r²SCAN", "program": "our DFT code", "energy_above_hull_meV_per_atom": 28, "magnetic_order": "none"}, "notes_on_the_results": {"notes": ["Aligned by the mean electrostatic potential, HSE06's valence-band top lies 0.31 eV below r²SCAN's, and its conduction-band bottom 0.03 eV above r²SCAN's, whose gap is 2.62 eV with the supercell's settings. These values leave out spin–orbit coupling, which narrows the ground state's gap by 0.19 eV. Unless it is said below, a deep level stays put while those edges move, so its depth changes by that edge's shift.", "The level (0/−1) is shallow: no deeper state of its hole was found by a search that began in PBEsol, and a hydrogen-like model with a calculated band mass of 0.45 free-electron masses binds it by roughly 0.096 eV.", "At a charge of −1, it has 4 Be at 1.70 Å, where Se had 4 Be at 2.26 Å.", "These energies put the crystal 28 meV per atom above its competing phases of other formulas, which is within the functional's error, so it is taken as level with them, which narrows the chemical potentials' range or fixes them.", "With the Fermi level at the valence-band top, the formation energy is 4.48 eV at a charge of +1. By these runs that charge is never stable, and in a larger cell the defect may not keep it.", "N₂ is taken as no richer than at 1000 K and 1 bar, and all else is at 0 K. With the Fermi level less than 0.25 eV below the conduction-band bottom its energy is below zero, so it would form until it had pushed the Fermi level back.", "Only the nearest neighbours are listed, so longer bonds may be left out. HSE06 often makes so wide a gap too narrow, by a few tenths of an eV or, in the widest, by over 2 eV, so levels may lie further from one edge or both than is given, and one just inside the true gap may be missed. The edges' error also passes into the formation energies of charged states, and of those with a shallow or localised carrier."]}, "run_times": {"this_property": ["Our DFT code, r²SCAN single point (8 atoms, 75 k-points): 6 s on 4 vCPUs (Intel Xeon Platinum 8375C).", "Our DFT code, HSE06 single point with band energies (8 atoms, 75 k-points, bands at 1 k-point): 41 s on 16 vCPUs (AMD EPYC).", "Our DFT code, r²SCAN single point with band energies (8 atoms, 147 k-points, bands at 4 k-points): 9 s on 4 vCPUs (AMD EPYC).", "Our DFT code, r²SCAN DFPT Γ-point phonons, permittivity and Born charges with their ground state (8 atoms, 5×5×5 k-mesh, further k-points of its own for the field's response): 16 s on 16 vCPUs (AMD EPYC).", "pydefect, finite-size charge corrections, 7 runs: 2 s each on 4 vCPUs (AMD EPYC), summing to 14 s.", "Its runs, timed or not, include those on the perfect crystal, and any on an element, but not those behind its hull of competing phases."]}}